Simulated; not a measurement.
{"formula": "C14H11ClF3N", "space_group": "P-1", "property": "effective masses", "method": {"name": "r²SCAN+rVV10 without spin–orbit coupling or phonons, as the bare bands' conductivity masses, averaged over each edge's carriers at 300 K", "program": "The DFT code and BoltzTraP2 26.3.1"}, "notes": ["A carrier's mass is the harmonic mean over directions.", "The distance to the next band is the least at one k-point, among the states within 0.1 eV of the edge.", "A density-of-states mass gives the effective density of states at 300 K, and can lie under the conductivity mass where a band isn't parabolic.", "Values are capped at 50 mₑ. A heavier mass is only rough, and the interpolation's noise can make it far too light.", "Coordinates of k are in the reciprocal axes of the conventional cell.", "The remaining notes are on the crystal's structure and ground state.", "In a crystal of molecules, the gap in r²SCAN+rVV10 was typically 35 to 45% narrower than by G₀W₀ in our tests."], "caution": "Some of these results are doubtful; see the notes after them.", "structure": {"cell": {"a": 4.919, "b": 7.336, "c": 16.857, "alpha": 91.68, "beta": 91.49, "gamma": 93.91}, "sites": [["C", "2i", 0.0345, 0.2205, 0.31], ["C", "2i", 0.0253, 0.4267, 0.6319], ["C", "2i", 0.0707, 0.5756, 0.1095], ["C", "2i", 0.0617, 0.9471, 0.1274], ["C", "2i", 0.1202, 0.3315, 0.9306], ["C", "2i", 0.1575, 0.4656, 0.4054], ["C", "2i", 0.1458, 0.6717, 0.7276], ["C", "2i", 0.1856, 0.2884, 0.3767], ["C", "2i", 0.1822, 0.4936, 0.6985], ["C", "2i", 0.2545, 0.8599, 0.1696], ["C", "2i", 0.2618, 0.6693, 0.1619], ["C", "2i", 0.3655, 0.1668, 0.4205], ["C", "2i", 0.3758, 0.3791, 0.7357], ["C", "2i", 0.4559, 0.5637, 0.203], ["H", "2i", 0.057, 0.0823, 0.2879], ["H", "2i", 0.0454, 0.0932, 0.1288], ["H", "2i", 0.0668, 0.4286, 0.101], ["H", "2i", 0.0484, 0.289, 0.6089], ["H", "2i", 0.2761, 0.5191, 0.4569], ["H", "2i", 0.2662, 0.079, 0.95], ["H", "2i", 0.2578, 0.7259, 0.7805], ["H", "2i", 0.2766, 0.3958, 0.9703], ["H", "2i", 0.4035, 0.9421, 0.206], ["H", "2i", 0.3819, 0.2415, 0.7101], ["H", "2i", 0.4606, 0.4248, 0.1792], ["N", "2i", 0.1212, 0.1495, 0.9204], ["Cl", "2i", 0.4147, 0.7861, 0.937], ["F", "2i", 0.2399, 0.0928, 0.4835], ["F", "2i", 0.4388, 0.0253, 0.3745], ["F", "2i", 0.4032, 0.7436, 0.5507]], "relaxed_in": "r²SCAN+rVV10", "starting_structure": "a measured one from the Crystallography Open Database"}, "values": {"electron_mass_mₑ": 5.5, "electron_masses_by_direction_mₑ": {"at 3° from a": 2.1, "at 13° from c": 24, "at 13° from the normal to the ac plane": 35}, "electron_density_of_states_mass_mₑ": 5.3, "effective_density_of_conduction_states_at_300_K_per_cm3": 3e+20, "conduction_bottom_at": "Γ", "distance_to_the_next_conduction_band_eV": 0.02, "hole_mass_mₑ": 15, "hole_masses_by_direction_mₑ": {"at 10° from the normal to the ac plane": 6.6, "at 10° from a": 22, "normal to the ab plane": "over 50"}, "hole_density_of_states_mass_mₑ": 12, "effective_density_of_valence_states_at_300_K_per_cm3": 1.1e+21, "valence_top_at": "near k = (0.22, 0.06, 0.33)", "distance_to_the_next_valence_band_eV": 0.0}, "ground_state": {"method": "r²SCAN+rVV10", "program": "dft", "energy_above_hull_meV_per_atom": 221, "magnetic_order": "none"}, "notes_on_the_results": {"notes": ["Holes, whose edge lies at a point near k = (0.22, 0.06, 0.33): 6.57 mₑ at 10° from the normal to the ac plane, 21.9 at 10° from a and 2200 normal to the ab plane, with a harmonic mean of 15.1. Their density-of-states mass, with all bands and valleys, is 12.2 mₑ. At the edge's own wavevector, the next band lies 0.14 eV lower. Among the states within 0.1 eV of the edge, that vertical distance falls to zero.", "HSE06 puts the valence top at zone-boundary point k = (0.5, 0, −0.5), so the holes' masses may differ from these.", "The remaining notes are on the crystal's structure and ground state.", "Its volume ends 5% smaller than in the measured structure from which it began. The calculation leaves out thermal and zero-point expansion."], "on_the_method": {"known_error": "We have no test on crystals of molecules or on bands as narrow as its electrons' and holes', whose masses depend strongly on the functional, and whose real carriers often hop as small polarons."}}, "run_times": {"this_property": ["r²SCAN+rVV10 single point with band energies, 6 runs (60 atoms, 18 k-points): from 5 s (bands at 1 k-point) to 87 s (bands at 320 k-points) on 16 vCPUs, summing to 3.8 min.", "BoltzTraP2, band interpolation and Boltzmann transport (60 atoms, 9 bands, 378 irreducible k-points): 6 s on 4 vCPUs (AMD EPYC).", "Together these used 61 vCPU-minutes."]}}